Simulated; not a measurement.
{"material": "amorphous Y₂Zr₂O₇ on monolayer WSe₂", "family": "amorphous insulators on monolayer channels", "design": {"channel": "WSe2", "host": "Zr", "guest": "Y", "share": 0.5, "nitrogen": 0}, "what": "one cell of amorphous Y₂Zr₂O₇", "formula": "Y18Zr18O63", "method": "Quenched from the melt with the learned potential PET-MAD, which also gave the vibrations, and relaxed with its cell in r²SCAN (our DFT code). The gap with vibrations is from one snapshot, so its difference from the gap at rest is noisy. A gap is at Γ. It passes over one filled level for every 20 anions, and up to as many empty ones that are spread over fewer than ten atoms. The optical permittivity is from r²SCAN in VASP.", "check_against_measurements": {"summary": "This method failed its check, against 20 barriers for holes by photoemission on MoS₂ and WS₂ of one or more layers. A change of insulator was 1.31 eV off (root mean square), where 0.5 was allowed and predicting no change gives 1.28. The values were 1.0 eV off, and the worst, one each of TiO₂ and ZnO, 2.5 eV. Three changes of channel on silica were 0.95 eV off, against 0.57. Six conduction edges by internal photoemission were from 0.4 eV too low to 1.4 eV too high. These figures are from before hydrogen was tethered to the anions in the melt. The channel's gap, which the barrier for electrons subtracts, is unchecked, as are the density, the permittivity and the bonds.", "properties": {}}, "caveats": ["By our own rule, a cell is partly crystallised if its cations' strongest Bragg peak is over half a perfect crystal's. Glassy ones have 0.15 to 0.4 of it, and some lie between.", "The hybrid's gaps of these glasses can miss those of real films by about 2 eV either way. Silica's is 9.9 eV against a measured 8.9 (Afanas'ev and Stesmans, 2000)."], "quench_ps": 13.8, "partly_crystallised": false, "density_g_cm3": 5.039, "optical_permittivity_zz": 4.023, "gap_ev": {"r2scan": 4.3, "hse06": 5.329, "dielectric_dependent_pbe0": 6.072, "dielectric_dependent_pbe0_with_vibrations": 5.85}, "cations": {"Y": {"anions_around": 6.778, "median_bond_angstrom": 2.304}, "Zr": {"anions_around": 5.944, "median_bond_angstrom": 2.108}}, "largest_force_left_ev_angstrom": 0.054, "structure_from_learned_potential": {"lattice_angstrom": [[11.147, 0.0, 0.0], [0.0, 11.147, 0.0], [0.0, 0.0, 11.147]], "sites_fractional": [["O", 0.0992, 0.719, 0.774], ["Y", 0.0427, 0.2532, 0.8576], ["Y", 0.6152, 0.8237, 0.3795], ["O", 0.2805, 0.8983, 0.293], ["O", 0.7323, 0.051, 0.0031], ["O", 0.067, 0.6374, 0.9983], ["O", 0.4303, 0.444, 0.7134], ["Y", 0.7955, 0.983, 0.5774], ["O", 0.9028, 0.8687, 0.7277], ["O", 0.4294, 0.1443, 0.3003], ["Zr", 0.8257, 0.1847, 0.0984], ["O", 0.6859, 0.169, 0.5742], ["O", 0.5222, 0.9036, 0.2221], ["O", 0.9744, 0.5992, 0.4828], ["O", 0.1835, 0.1617, 0.9734], ["Y", 0.892, 0.7058, 0.3194], ["O", 0.875, 0.3436, 0.0383], ["O", 0.3303, 0.4898, 0.9696], ["Zr", 0.5396, 0.8879, 0.6934], ["O", 0.9467, 0.0965, 0.7457], ["O", 0.1882, 0.1939, 0.4812], ["Y", 0.3933, 0.5827, 0.578], ["O", 0.4536, 0.9737, 0.5346], ["O", 0.6817, 0.0146, 0.4046], ["Zr", 0.7827, 0.4259, 0.8908], ["O", 0.8311, 0.8391, 0.9573], ["O", 0.8222, 0.5295, 0.2386], ["O", 0.2124, 0.7043, 0.4921], ["Zr", 0.1375, 0.5446, 0.421], ["Zr", 0.689, 0.4826, 0.3882], ["Y", 0.1721, 0.7588, 0.1258], ["Zr", 0.947, 0.4559, 0.6327], ["O", 0.7414, 0.456, 0.7168], ["O", 0.1066, 0.3804, 0.0277], ["O", 0.1439, 0.9411, 0.5303], ["O", 0.6671, 0.836, 0.5745], ["O", 0.3701, 0.9136, 0.7746], ["Y", 0.1705, 0.5291, 0.8383], ["O", 0.1511, 0.1232, 0.2259], ["O", 0.9515, 0.1021, 0.9834], ["O", 0.5821, 0.5042, 0.2354], ["Zr", 0.2752, 0.3328, 0.0179], ["Y", 0.9897, 0.4927, 0.1251], ["O", 0.4486, 0.2422, 0.5595], ["Zr", 0.0993, 0.0251, 0.0642], ["Zr", 0.0787, 0.1111, 0.6122], ["Y", 0.3341, 0.0844, 0.8722], ["O", 0.0756, 0.3949, 0.3176], ["Zr", 0.5856, 0.1627, 0.9548], ["Zr", 0.2028, 0.2722, 0.3204], ["O", 0.2859, 0.4432, 0.4589], ["Y", 0.4679, 0.5971, 0.8904], ["O", 0.2124, 0.1295, 0.7254], ["O", 0.9659, 0.4371, 0.8207], ["Zr", 0.2461, 0.803, 0.8498], ["Zr", 0.3079, 0.8632, 0.462], ["O", 0.6305, 0.2944, 0.3663], ["O", 0.2701, 0.9569, 0.0513], ["O", 0.484, 0.1869, 0.8071], ["O", 0.6234, 0.4768, 0.9702], ["Zr", 0.5367, 0.1279, 0.4584], ["Y", 0.0371, 0.9965, 0.3509], ["O", 0.5545, 0.7143, 0.7398], ["Zr", 0.942, 0.7195, 0.88], ["O", 0.1272, 0.5018, 0.6261], ["Y", 0.6498, 0.8763, 0.0661], ["O", 0.5816, 0.5084, 0.5313], ["Zr", 0.8459, 0.9917, 0.8566], ["Y", 0.7043, 0.6417, 0.6306], ["O", 0.0259, 0.2887, 0.6424], ["Y", 0.5059, 0.318, 0.2126], ["Y", 0.0254, 0.7617, 0.5951], ["Y", 0.2789, 0.316, 0.634], ["O", 0.0882, 0.8779, 0.9406], ["O", 0.6525, 0.2385, 0.1126], ["O", 0.729, 0.7589, 0.2079], ["O", 0.4206, 0.2087, 0.0464], ["Y", 0.8092, 0.22, 0.4196], ["O", 0.22, 0.3407, 0.824], ["O", 0.9188, 0.8542, 0.4455], ["Zr", 0.6868, 0.5918, 0.1087], ["O", 0.3169, 0.6565, 0.7591], ["O", 0.0357, 0.8936, 0.186], ["O", 0.9378, 0.0929, 0.4912], ["O", 0.085, 0.6344, 0.2583], ["Y", 0.5869, 0.3188, 0.683], ["O", 0.581, 0.7057, 0.0166], ["O", 0.4485, 0.7461, 0.4702], ["O", 0.8293, 0.4028, 0.4866], ["O", 0.6767, 0.9818, 0.7685], ["O", 0.5001, 0.001, 0.0035], ["O", 0.8369, 0.5865, 0.9879], ["O", 0.7316, 0.6582, 0.4307], ["Zr", 0.3982, 0.0134, 0.17], ["O", 0.8902, 0.637, 0.7101], ["O", 0.715, 0.2575, 0.8597], ["O", 0.3133, 0.7264, 0.9888], ["O", 0.3102, 0.3561, 0.2016], ["O", 0.8931, 0.1403, 0.2529]]}, "structure_after_r2scan": {"lattice_angstrom": [[11.151, -0.05, 0.117], [-0.05, 11.444, 0.046], [0.117, 0.046, 10.978]], "sites_fractional": [["O", 0.0959, 0.7035, 0.7737], ["Y", 0.0346, 0.2474, 0.8953], ["Y", 0.6119, 0.8158, 0.377], ["O", 0.2849, 0.9398, 0.3518], ["O", 0.7256, 0.0551, 0.0032], ["O", 0.0718, 0.6117, 0.9993], ["O", 0.4162, 0.4304, 0.7052], ["Y", 0.7999, 0.9793, 0.5494], ["O", 0.9041, 0.8989, 0.7082], ["O", 0.4703, 0.1303, 0.2855], ["Zr", 0.8248, 0.1902, 0.1086], ["O", 0.702, 0.1613, 0.5634], ["O", 0.5092, 0.8744, 0.2186], ["O", 0.9777, 0.6077, 0.5005], ["O", 0.1945, 0.1238, 0.9661], ["Y", 0.896, 0.7116, 0.3122], ["O", 0.8816, 0.3314, 0.0168], ["O", 0.3135, 0.494, 0.9851], ["Zr", 0.5462, 0.8752, 0.6868], ["O", 0.962, 0.1158, 0.7644], ["O", 0.1676, 0.2117, 0.4551], ["Y", 0.4051, 0.5904, 0.5839], ["O", 0.4735, 0.9887, 0.5477], ["O", 0.6821, 0.9957, 0.3868], ["Zr", 0.7796, 0.426, 0.8868], ["O", 0.8375, 0.8429, 0.9509], ["O", 0.8199, 0.5348, 0.235], ["O", 0.2066, 0.7233, 0.5038], ["Zr", 0.1421, 0.5558, 0.4283], ["Zr", 0.6858, 0.4852, 0.3808], ["Y", 0.1726, 0.7393, 0.1173], ["Zr", 0.9422, 0.4576, 0.6281], ["O", 0.7487, 0.4576, 0.7108], ["O", 0.1039, 0.3292, 0.0903], ["O", 0.1386, 0.9494, 0.5653], ["O", 0.6777, 0.8305, 0.5737], ["O", 0.3516, 0.906, 0.7417], ["Y", 0.1713, 0.5157, 0.8228], ["O", 0.1171, 0.096, 0.2202], ["O", 0.948, 0.0892, 0.0042], ["O", 0.5777, 0.5063, 0.2284], ["Zr", 0.2789, 0.3316, 0.023], ["Y", 0.9876, 0.4795, 0.1384], ["O", 0.4606, 0.2479, 0.5359], ["Zr", 0.0977, 0.9994, 0.0658], ["Zr", 0.0665, 0.1291, 0.6051], ["Y", 0.3286, 0.09, 0.8237], ["O", 0.0644, 0.4168, 0.332], ["Zr", 0.5817, 0.1669, 0.9534], ["Zr", 0.1394, 0.2651, 0.2813], ["O", 0.3043, 0.4839, 0.4539], ["Y", 0.4632, 0.5997, 0.9017], ["O", 0.2203, 0.163, 0.6877], ["O", 0.97, 0.4295, 0.8155], ["Zr", 0.2448, 0.7892, 0.8374], ["Zr", 0.3099, 0.8816, 0.5147], ["O", 0.6503, 0.3021, 0.3649], ["O", 0.2566, 0.9217, 0.107], ["O", 0.4899, 0.1804, 0.7943], ["O", 0.6244, 0.4882, 0.9638], ["Zr", 0.5585, 0.125, 0.45], ["Y", 0.0738, 0.9659, 0.3625], ["O", 0.5521, 0.7024, 0.7376], ["Zr", 0.9438, 0.709, 0.8939], ["O", 0.1307, 0.4762, 0.6192], ["Y", 0.6438, 0.8794, 0.0605], ["O", 0.5823, 0.5105, 0.5335], ["Zr", 0.8432, 0.9931, 0.851], ["Y", 0.7094, 0.6398, 0.627], ["O", 0.9716, 0.288, 0.5961], ["Y", 0.5059, 0.3148, 0.2177], ["Y", 0.0186, 0.7715, 0.6031], ["Y", 0.2897, 0.3246, 0.586], ["O", 0.0972, 0.8516, 0.9455], ["O", 0.6577, 0.2466, 0.1095], ["O", 0.7308, 0.7613, 0.198], ["O", 0.441, 0.2572, 0.0299], ["Y", 0.8405, 0.2504, 0.4415], ["O", 0.2054, 0.3317, 0.8527], ["O", 0.9249, 0.8496, 0.4435], ["Zr", 0.6862, 0.5988, 0.1056], ["O", 0.3158, 0.6436, 0.7601], ["O", 0.0312, 0.8648, 0.1954], ["O", 0.9499, 0.0841, 0.4693], ["O", 0.0852, 0.6319, 0.2615], ["Y", 0.5825, 0.323, 0.6754], ["O", 0.5826, 0.7106, 0.0109], ["O", 0.4528, 0.7673, 0.508], ["O", 0.823, 0.4332, 0.4856], ["O", 0.67, 0.9687, 0.7772], ["O", 0.4828, 0.0164, 0.0155], ["O", 0.8401, 0.5808, 0.9912], ["O", 0.728, 0.6613, 0.4229], ["Zr", 0.3961, 0.9958, 0.1875], ["O", 0.8785, 0.6546, 0.7309], ["O", 0.7018, 0.2693, 0.8507], ["O", 0.3247, 0.7331, 0.9789], ["O", 0.3009, 0.315, 0.2187], ["O", 0.911, 0.2289, 0.2556]]}, "run_times": ["r²SCAN and HSE06 on the channel in our DFT code, 2 runs (3 to 12 atoms): 24 to 45 s each on 16 vCPUs (AMD EPYC, Intel Xeon).", "melt, quench and vibrations of the glass with PET-MAD, 6 runs (99 atoms): 1,968 to 2,516 s each on 4 vCPUs (AMD EPYC).", "r²SCAN relaxation of the glass in our DFT code, 6 runs (99 atoms): 97 to 996 s each on 16 vCPUs (AMD EPYC, Intel Xeon).", "levels of the glass in our DFT code, once with HSE06 and twice with dielectric-dependent PBE0, 6 runs (99 atoms): 216 to 471 s each on 16 vCPUs (AMD EPYC, Intel Xeon).", "melt and quench of the film with PET-MAD, 16 runs (133 atoms): 1,495 to 4,224 s each on 4 vCPUs (AMD EPYC).", "relaxation of the sheet on the film with PET-MAD and D3, 16 runs (169 atoms): 485 to 996 s each on 4 vCPUs (AMD EPYC).", "r²SCAN+rVV10 relaxation of the stack in our DFT code, 16 runs (169 atoms): 69 to 184 s each on 16 vCPUs (AMD EPYC, Intel Xeon)."]}